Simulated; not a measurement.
{"material": "amorphous Sn₀.₆Nb₀.₄O₁.₃₄N₀.₅₇ on Si", "family": "amorphous insulators on silicon, germanium and other cubic channels", "design": {"channel": "Si", "host": "Sn", "guest": "Nb", "share": 0.4, "nitrogen": 0.3}, "what": "one periodic stack of amorphous Sn₀.₆Nb₀.₄O₁.₃₄N₀.₅₇ and Si(001), with two interfaces", "formula": "Nb17Sn25N29O65Si88", "method": "A stack is periodic, with two abrupt interfaces on Si(001), and has no native oxide, interlayer, hydrogen or fixed charge. The insulator has just enough extra anions to take the electrons of the faces' cut bonds. The insulator was melted and quenched between the faces by the learned potential PET-MAD, with every mass set to 25 u, under restraints that keep the channel whole, its back bonds free of anions, the anions apart and the film unpolarised. Then r²SCAN relaxed it for up to about eight steps at one k-point, with the channel's inner planes held, and lined up the two sides by the potentials at their atoms. The insulator's edges are medians over 5 cells of the glass alone, which PET-MAD quenched and r²SCAN relaxed. They are from PBE0 with 1/ε∞ of exact exchange, in one snapshot of PET-MAD's zero-point and 300 K vibrations. The channel's edges are HSE06's at r²SCAN's lattice, with the valence edge raised as spin–orbit coupling raises r²SCAN's. The code is our DFT code, but for the channel's lattice and spin–orbit shift and the glass's ε∞, which are VASP's.", "check_against_measurements": {"summary": "This method failed its check, against internal photoemission from one group on 12 channels and photoemission from seven groups on silicon. Between channels, a change in the insulator's conduction edge over the channel's valence edge was 0.68 eV off (root mean square), where 0.5 was allowed and predicting no change gives 0.70. A change of insulator was 0.69 eV off for electrons, against 0.64, and 0.87 for holes, against 0.92. Without silica, both were about twice as far off as predicting no change. Against internal photoemission, the conduction edges of insulators other than silica lay 0.5 eV too low on silicon, on average, and 0.5 eV too high on germanium. Barriers for holes were 0.7 eV too high on average, and Al₂O₃'s and HfO₂'s on silicon 0.9 to 2.3 eV too high. Nine of the alloy channels weren't compared, SiGe among them. The channel's gap, which the barrier for electrons subtracts, is unchecked, as are the density, the permittivity and the bonds.", "properties": {}}, "caveats": ["The potential feels no long-range field, and it sets where the ions near the interface end up, and so the interface's dipole. Melting eight pairs again in r²SCAN moved their mean barriers by up to 0.7 eV, and the standard errors leave that out.", "A stack has a gap if r²SCAN gives it over 0.3 eV at its one k-point. The others are averaged in, and the mean is unsound if they are the majority.", "By our own rule, a cell is partly crystallised if its cations' strongest Bragg peak is over half a perfect crystal's. Glassy ones have 0.15 to 0.4 of it, and some lie between.", "The hybrid's gaps of these glasses can miss those of real films by about 2 eV either way. Silica's is 9.9 eV against a measured 8.9 (Afanas'ev and Stesmans, 2000)."], "this_stack": {"electron_barrier_ev": null, "hole_barrier_ev": null, "r2scan_gap_at_one_k_point_ev": 0.039}, "mean_of_all_stacks": {"electron_barrier_ev": null, "hole_barrier_ev": null, "percent_with_a_gap": 30.0}, "partly_crystallised": false, "strongest_bragg_peak_of_the_cations": 0.217, "mean_atom_of_the_channel_faces": {"bonds_to_insulator_anions": 2.0, "bonds_to_insulator_cations": 0.0, "bonds_along_the_face": 0.0, "share_with_under_four_bonds": 0.0}, "largest_force_left_ev_angstrom": 0.488, "quench_ps": 14.7, "structure_from_learned_potential": {"lattice_angstrom": [[10.88, 0.0, 0.0], [0.0, 10.88, 0.0], [0.0, 0.0, 32.467]], "sites_fractional": [["Si", 0.0297, 0.0414, 0.424], ["Si", 0.2517, 0.2292, 0.4239], ["Si", 0.9758, 0.4855, 0.4248], ["Si", 0.2728, 0.7845, 0.4211], ["Si", 0.4791, 0.9907, 0.4181], ["Si", 0.7672, 0.2796, 0.4142], ["Si", 0.5291, 0.5136, 0.4163], ["Si", 0.7322, 0.7271, 0.419], ["Si", 0.1331, 0.3798, 0.3834], ["Si", 0.376, 0.1288, 0.3744], ["Si", 0.1268, 0.888, 0.3787], ["Si", 0.3754, 0.6294, 0.38], ["Si", 0.6316, 0.3831, 0.3702], ["Si", 0.8819, 0.1305, 0.3774], ["Si", 0.6281, 0.8794, 0.3788], ["Si", 0.8808, 0.6265, 0.3772], ["Si", 0.0081, 0.257, 0.3371], ["Si", 0.2507, 0.0027, 0.3343], ["Si", 0.0052, 0.7556, 0.3368], ["Si", 0.2505, 0.5031, 0.3377], ["Si", 0.5025, 0.252, 0.3339], ["Si", 0.7538, 0.0034, 0.3366], ["Si", 0.5016, 0.7525, 0.3365], ["Si", 0.7586, 0.5087, 0.3325], ["Si", 0.125, 0.125, 0.2932], ["Si", 0.375, 0.375, 0.2932], ["Si", 0.125, 0.625, 0.2932], ["Si", 0.375, 0.875, 0.2932], ["Si", 0.625, 0.125, 0.2932], ["Si", 0.875, 0.375, 0.2932], ["Si", 0.625, 0.625, 0.2932], ["Si", 0.875, 0.875, 0.2932], ["Si", 0.0, 0.0, 0.2513], ["Si", 0.25, 0.25, 0.2513], ["Si", 0.0, 0.5, 0.2513], ["Si", 0.25, 0.75, 0.2513], ["Si", 0.5, 0.0, 0.2513], ["Si", 0.75, 0.25, 0.2513], ["Si", 0.5, 0.5, 0.2513], ["Si", 0.75, 0.75, 0.2513], ["Si", 0.125, 0.375, 0.2094], ["Si", 0.375, 0.125, 0.2094], ["Si", 0.125, 0.875, 0.2094], ["Si", 0.375, 0.625, 0.2094], ["Si", 0.625, 0.375, 0.2094], ["Si", 0.875, 0.125, 0.2094], ["Si", 0.625, 0.875, 0.2094], ["Si", 0.875, 0.625, 0.2094], ["Si", 0.0, 0.25, 0.1675], ["Si", 0.25, 0.0, 0.1675], ["Si", 0.0, 0.75, 0.1675], ["Si", 0.25, 0.5, 0.1675], ["Si", 0.5, 0.25, 0.1675], ["Si", 0.75, 0.0, 0.1675], ["Si", 0.5, 0.75, 0.1675], ["Si", 0.75, 0.5, 0.1675], ["Si", 0.125, 0.125, 0.1257], ["Si", 0.375, 0.375, 0.1257], ["Si", 0.125, 0.625, 0.1257], ["Si", 0.375, 0.875, 0.1257], ["Si", 0.625, 0.125, 0.1257], ["Si", 0.875, 0.375, 0.1257], ["Si", 0.625, 0.625, 0.1257], ["Si", 0.875, 0.875, 0.1257], ["Si", 0.9965, 0.0059, 0.0822], ["Si", 0.2484, 0.2501, 0.0822], ["Si", 0.0016, 0.4957, 0.0824], ["Si", 0.2451, 0.753, 0.0829], ["Si", 0.5026, 0.997, 0.0856], ["Si", 0.7486, 0.2524, 0.0821], ["Si", 0.5044, 0.4946, 0.0831], ["Si", 0.7499, 0.7488, 0.0837], ["Si", 0.1204, 0.3662, 0.0373], ["Si", 0.3811, 0.1224, 0.0446], ["Si", 0.116, 0.8807, 0.0396], ["Si", 0.3729, 0.6167, 0.0449], ["Si", 0.624, 0.3729, 0.0373], ["Si", 0.8746, 0.1321, 0.0387], ["Si", 0.6245, 0.8732, 0.0427], ["Si", 0.8686, 0.6195, 0.0422], ["Si", 0.9749, 0.2685, 0.9894], ["Si", 0.278, 0.98, 0.0025], ["Si", 0.0051, 0.7298, 0.0009], ["Si", 0.229, 0.5198, 0.0008], ["Si", 0.5121, 0.224, 0.9971], ["Si", 0.7257, 0.0208, 0.0014], ["Si", 0.4765, 0.7604, 0.0048], ["Si", 0.7694, 0.4827, 0.9953], ["O", 0.9901, 0.9729, 0.8928], ["Nb", 0.9645, 0.4233, 0.6121], ["N", 0.4547, 0.2882, 0.7396], ["O", 0.3156, 0.8396, 0.5318], ["O", 0.1459, 0.613, 0.544], ["O", 0.6465, 0.0813, 0.6058], ["Nb", 0.0742, 0.6826, 0.4996], ["Sn", 0.2526, 0.9603, 0.5795], ["O", 0.9315, 0.5, 0.7208], ["O", 0.1119, 0.8457, 0.5962], ["O", 0.2956, 0.5118, 0.782], ["N", 0.4166, 0.9314, 0.6104], ["N", 0.1516, 0.0475, 0.5316], ["O", 0.6257, 0.6244, 0.4257], ["Sn", 0.1695, 0.653, 0.6083], ["O", 0.2767, 0.003, 0.8755], ["Nb", 0.219, 0.2121, 0.5172], ["O", 0.6453, 0.3204, 0.6239], ["N", 0.7855, 0.1524, 0.8868], ["O", 0.5547, 0.401, 0.8965], ["O", 0.6408, 0.4266, 0.7111], ["Nb", 0.3991, 0.6217, 0.8271], ["Sn", 0.2571, 0.2743, 0.6276], ["O", 0.4243, 0.0585, 0.5352], ["N", 0.4278, 0.2538, 0.9555], ["O", 0.3676, 0.0407, 0.7835], ["N", 0.5255, 0.6493, 0.8759], ["O", 0.275, 0.7695, 0.9174], ["O", 0.3014, 0.2487, 0.8189], ["O", 0.1761, 0.2503, 0.6856], ["O", 0.7414, 0.7266, 0.5715], ["N", 0.011, 0.2118, 0.9429], ["O", 0.8811, 0.9407, 0.7402], ["N", 0.1398, 0.3107, 0.7617], ["Nb", 0.2008, 0.8528, 0.8513], ["O", 0.0769, 0.9064, 0.6848], ["Nb", 0.7734, 0.5477, 0.7079], ["O", 0.5049, 0.9379, 0.9215], ["N", 0.5841, 0.289, 0.5356], ["N", 0.2165, 0.7882, 0.7394], ["Sn", 0.8054, 0.197, 0.6159], ["O", 0.1965, 0.7347, 0.4603], ["Sn", 0.7598, 0.8164, 0.5199], ["O", 0.772, 0.9586, 0.9585], ["Sn", 0.9979, 0.9598, 0.631], ["N", 0.1349, 0.1415, 0.4382], ["O", 0.9289, 0.0714, 0.5863], ["O", 0.7367, 0.8653, 0.8795], ["Sn", 0.798, 0.7736, 0.6274], ["O", 0.8699, 0.3792, 0.4294], ["O", 0.3179, 0.2515, 0.5674], ["N", 0.3822, 0.8828, 0.4403], ["O", 0.1289, 0.3825, 0.6033], ["N", 0.9696, 0.7323, 0.9492], ["Sn", 0.9981, 0.3199, 0.7178], ["O", 0.6515, 0.8672, 0.6536], ["O", 0.2342, 0.7023, 0.8162], ["Nb", 0.1481, 0.6332, 0.7632], ["Nb", 0.4456, 0.7802, 0.9088], ["Nb", 0.6018, 0.3913, 0.774], ["O", 0.512, 0.7057, 0.9593], ["O", 0.6193, 0.1391, 0.6946], ["Nb", 0.3597, 0.1122, 0.9127], ["N", 0.4039, 0.0042, 0.7014], ["N", 0.526, 0.5038, 0.8042], ["Sn", 0.5215, 0.261, 0.4782], ["Sn", 0.3723, 0.3964, 0.9166], ["N", 0.5892, 0.9098, 0.758], ["Sn", 0.1906, 0.392, 0.8203], ["Nb", 0.3902, 0.8256, 0.7338], ["Sn", 0.97, 0.0035, 0.5252], ["O", 0.6214, 0.1208, 0.9833], ["N", 0.3667, 0.3968, 0.6645], ["Nb", 0.7907, 0.0807, 0.7187], ["O", 0.1708, 0.5361, 0.7163], ["Sn", 0.6739, 0.0129, 0.9086], ["O", 0.8731, 0.3803, 0.9829], ["Nb", 0.5282, 0.9858, 0.6467], ["Sn", 0.532, 0.3089, 0.6732], ["Sn", 0.6509, 0.2666, 0.8675], ["Sn", 0.1804, 0.1258, 0.7982], ["Sn", 0.2156, 0.0551, 0.6879], ["O", 0.9988, 0.7254, 0.7676], ["N", 0.0026, 0.5616, 0.4683], ["O", 0.3903, 0.8062, 0.8505], ["N", 0.8564, 0.2141, 0.7407], ["Sn", 0.6719, 0.4393, 0.568], ["N", 0.132, 0.6402, 0.996], ["O", 0.7203, 0.6873, 0.7331], ["N", 0.6349, 0.0109, 0.7578], ["N", 0.1314, 0.0536, 0.7429], ["O", 0.276, 0.2473, 0.8957], ["O", 0.4313, 0.7457, 0.6904], ["Nb", 0.9692, 0.1436, 0.8925], ["O", 0.8589, 0.0718, 0.6629], ["O", 0.5193, 0.0578, 0.4612], ["O", 0.4382, 0.1726, 0.6346], ["N", 0.8464, 0.3458, 0.5752], ["O", 0.3138, 0.4905, 0.8624], ["O", 0.5751, 0.8243, 0.5089], ["O", 0.9599, 0.984, 0.4625], ["O", 0.0571, 0.2067, 0.8447], ["O", 0.0724, 0.7431, 0.8757], ["O", 0.7889, 0.7627, 0.4624], ["O", 0.2653, 0.0433, 0.9574], ["Sn", 0.283, 0.3837, 0.7235], ["O", 0.789, 0.9928, 0.524], ["O", 0.503, 0.4371, 0.4569], ["Nb", 0.051, 0.893, 0.7473], ["O", 0.8287, 0.641, 0.8696], ["Sn", 0.1376, 0.6516, 0.9307], ["N", 0.0585, 0.5233, 0.8145], ["O", 0.9606, 0.8067, 0.5221], ["O", 0.7671, 0.6068, 0.6543], ["O", 0.3732, 0.8658, 0.995], ["N", 0.9195, 0.3271, 0.6589], ["Sn", 0.9014, 0.8069, 0.8973], ["Nb", 0.4362, 0.9131, 0.5015], ["Nb", 0.4738, 0.1118, 0.7475], ["O", 0.6828, 0.2311, 0.4505], ["O", 0.7195, 0.5472, 0.9538], ["O", 0.9835, 0.5971, 0.6141], ["N", 0.1762, 0.0787, 0.6265], ["N", 0.117, 0.9351, 0.8102], ["O", 0.096, 0.3096, 0.5134], ["N", 0.2543, 0.5039, 0.9478], ["N", 0.3338, 0.25, 0.4683], ["Sn", 0.6744, 0.5527, 0.8954], ["O", 0.62, 0.2491, 0.8074], ["O", 0.7652, 0.4756, 0.779], ["Sn", 0.5071, 0.1762, 0.576], ["Sn", 0.8824, 0.5136, 0.8255], ["Sn", 0.6609, 0.7373, 0.791], ["O", 0.4633, 0.7199, 0.7778], ["O", 0.7719, 0.4155, 0.8645], ["O", 0.5313, 0.1318, 0.8856]]}, "structure_after_r2scan": {"lattice_angstrom": [[10.88, 0.0, 0.0], [0.0, 10.88, 0.0], [0.0, 0.0, 32.467]], "sites_fractional": [["Si", 0.0292, 0.0287, 0.4198], ["Si", 0.2512, 0.2272, 0.4254], ["Si", 0.9726, 0.4788, 0.4253], ["Si", 0.2745, 0.7805, 0.4219], ["Si", 0.4779, 0.988, 0.4197], ["Si", 0.7652, 0.2748, 0.4146], ["Si", 0.5275, 0.5088, 0.4174], ["Si", 0.7287, 0.7207, 0.421], ["Si", 0.1301, 0.378, 0.3828], ["Si", 0.3791, 0.129, 0.3751], ["Si", 0.1314, 0.8795, 0.3766], ["Si", 0.3758, 0.6263, 0.3799], ["Si", 0.632, 0.3818, 0.3704], ["Si", 0.8774, 0.1259, 0.3766], ["Si", 0.6271, 0.8762, 0.38], ["Si", 0.8786, 0.6242, 0.3779], ["Si", 0.0055, 0.2543, 0.3372], ["Si", 0.2522, 0.0033, 0.3345], ["Si", 0.0031, 0.7517, 0.3365], ["Si", 0.2498, 0.5016, 0.3377], ["Si", 0.5031, 0.2522, 0.3339], ["Si", 0.7504, 0.9998, 0.3364], ["Si", 0.5009, 0.7512, 0.3368], ["Si", 0.7578, 0.5078, 0.3327], ["Si", 0.125, 0.125, 0.2932], ["Si", 0.375, 0.375, 0.2932], ["Si", 0.125, 0.625, 0.2932], ["Si", 0.375, 0.875, 0.2932], ["Si", 0.625, 0.125, 0.2932], ["Si", 0.875, 0.375, 0.2932], ["Si", 0.625, 0.625, 0.2932], ["Si", 0.875, 0.875, 0.2932], ["Si", 0.0, 0.0, 0.2513], ["Si", 0.25, 0.25, 0.2513], ["Si", 0.0, 0.5, 0.2513], ["Si", 0.25, 0.75, 0.2513], ["Si", 0.5, 0.0, 0.2513], ["Si", 0.75, 0.25, 0.2513], ["Si", 0.5, 0.5, 0.2513], ["Si", 0.75, 0.75, 0.2513], ["Si", 0.125, 0.375, 0.2094], ["Si", 0.375, 0.125, 0.2094], ["Si", 0.125, 0.875, 0.2094], ["Si", 0.375, 0.625, 0.2094], ["Si", 0.625, 0.375, 0.2094], ["Si", 0.875, 0.125, 0.2094], ["Si", 0.625, 0.875, 0.2094], ["Si", 0.875, 0.625, 0.2094], ["Si", 0.0, 0.25, 0.1675], ["Si", 0.25, 0.0, 0.1675], ["Si", 0.0, 0.75, 0.1675], ["Si", 0.25, 0.5, 0.1675], ["Si", 0.5, 0.25, 0.1675], ["Si", 0.75, 0.0, 0.1675], ["Si", 0.5, 0.75, 0.1675], ["Si", 0.75, 0.5, 0.1675], ["Si", 0.125, 0.125, 0.1257], ["Si", 0.375, 0.375, 0.1257], ["Si", 0.125, 0.625, 0.1257], ["Si", 0.375, 0.875, 0.1257], ["Si", 0.625, 0.125, 0.1257], ["Si", 0.875, 0.375, 0.1257], ["Si", 0.625, 0.625, 0.1257], ["Si", 0.875, 0.875, 0.1257], ["Si", 0.9972, 0.0045, 0.0825], ["Si", 0.2485, 0.2496, 0.0827], ["Si", 0.0022, 0.4943, 0.0824], ["Si", 0.2455, 0.7522, 0.0832], ["Si", 0.5032, 0.9958, 0.0855], ["Si", 0.7485, 0.2523, 0.0824], ["Si", 0.5043, 0.4946, 0.0836], ["Si", 0.7502, 0.7481, 0.084], ["Si", 0.1196, 0.3625, 0.0376], ["Si", 0.3788, 0.1208, 0.0454], ["Si", 0.1174, 0.8795, 0.04], ["Si", 0.3727, 0.6157, 0.0454], ["Si", 0.6217, 0.3718, 0.0381], ["Si", 0.8731, 0.1286, 0.0399], ["Si", 0.6232, 0.8686, 0.0427], ["Si", 0.8674, 0.6175, 0.043], ["Si", 0.9713, 0.2632, 0.9906], ["Si", 0.2793, 0.9777, 0.0031], ["Si", 0.005, 0.7273, 0.0021], ["Si", 0.2283, 0.518, 0.0017], ["Si", 0.5103, 0.2216, 0.9985], ["Si", 0.7234, 0.0178, 0.0025], ["Si", 0.4756, 0.7564, 0.0044], ["Si", 0.7687, 0.4798, 0.9966], ["O", 0.9815, 0.9667, 0.8934], ["Nb", 0.946, 0.4277, 0.6203], ["N", 0.4619, 0.2564, 0.7392], ["O", 0.3194, 0.8263, 0.531], ["O", 0.1545, 0.5969, 0.5418], ["O", 0.6418, 0.058, 0.6015], ["Nb", 0.0776, 0.6708, 0.4992], ["Sn", 0.2641, 0.9486, 0.5794], ["O", 0.9462, 0.5143, 0.7367], ["O", 0.1236, 0.8328, 0.5954], ["O", 0.2871, 0.4919, 0.7828], ["N", 0.4192, 0.8992, 0.6123], ["N", 0.1623, 0.0385, 0.5313], ["O", 0.6226, 0.6183, 0.4298], ["Sn", 0.1747, 0.6388, 0.6047], ["O", 0.275, 0.9896, 0.876], ["Nb", 0.2226, 0.2073, 0.5228], ["O", 0.6076, 0.3062, 0.6186], ["N", 0.7802, 0.1448, 0.8877], ["O", 0.5548, 0.3934, 0.8986], ["O", 0.6481, 0.3949, 0.7092], ["Nb", 0.3953, 0.602, 0.825], ["Sn", 0.2417, 0.2629, 0.6316], ["O", 0.4151, 0.0508, 0.5412], ["N", 0.4255, 0.2499, 0.957], ["O", 0.3882, 0.0335, 0.7886], ["N", 0.525, 0.6353, 0.8742], ["O", 0.2773, 0.7634, 0.9179], ["O", 0.3057, 0.228, 0.8263], ["O", 0.161, 0.2271, 0.6889], ["O", 0.7446, 0.7209, 0.5714], ["N", 0.003, 0.2042, 0.9443], ["O", 0.8988, 0.9262, 0.7333], ["N", 0.1516, 0.2801, 0.7675], ["Nb", 0.2029, 0.8344, 0.8505], ["O", 0.0933, 0.8937, 0.6833], ["Nb", 0.7937, 0.5078, 0.7067], ["O", 0.5059, 0.926, 0.9209], ["N", 0.5838, 0.2724, 0.5352], ["N", 0.2058, 0.7448, 0.737], ["Sn", 0.8009, 0.1538, 0.6037], ["O", 0.1963, 0.7262, 0.4599], ["Sn", 0.762, 0.8146, 0.5208], ["O", 0.7681, 0.9566, 0.9595], ["Sn", 0.0079, 0.942, 0.6304], ["N", 0.1336, 0.1346, 0.4251], ["O", 0.9396, 0.0424, 0.5824], ["O", 0.732, 0.8527, 0.8817], ["Sn", 0.8117, 0.7515, 0.6273], ["O", 0.8692, 0.3711, 0.4307], ["O", 0.3174, 0.2573, 0.5732], ["N", 0.3813, 0.8802, 0.4413], ["O", 0.1032, 0.3665, 0.6118], ["N", 0.9712, 0.73, 0.9503], ["Sn", 0.0143, 0.3173, 0.7234], ["O", 0.6646, 0.8473, 0.6536], ["O", 0.2294, 0.6823, 0.8154], ["Nb", 0.1256, 0.5994, 0.7637], ["Nb", 0.4478, 0.7691, 0.9066], ["Nb", 0.6004, 0.3691, 0.7719], ["O", 0.5073, 0.6984, 0.959], ["O", 0.6308, 0.1138, 0.694], ["Nb", 0.351, 0.1081, 0.911], ["N", 0.4086, 0.9681, 0.7018], ["N", 0.5248, 0.4937, 0.7992], ["Sn", 0.5173, 0.2517, 0.4783], ["Sn", 0.3719, 0.3905, 0.9188], ["N", 0.6067, 0.8998, 0.7576], ["Sn", 0.185, 0.3664, 0.8258], ["Nb", 0.3792, 0.7908, 0.7292], ["Sn", 0.9849, 0.9856, 0.5217], ["O", 0.6195, 0.1192, 0.9867], ["N", 0.3605, 0.368, 0.6681], ["Nb", 0.8074, 0.0681, 0.7144], ["O", 0.1601, 0.4887, 0.7184], ["Sn", 0.6715, 0.0045, 0.9088], ["O", 0.874, 0.3786, 0.9853], ["Nb", 0.5314, 0.9584, 0.6467], ["Sn", 0.5286, 0.2808, 0.6745], ["Sn", 0.6477, 0.2602, 0.8684], ["Sn", 0.1977, 0.1047, 0.7987], ["Sn", 0.2267, 0.0354, 0.6863], ["O", 0.9998, 0.7219, 0.7752], ["N", 0.0005, 0.5509, 0.4692], ["O", 0.3865, 0.79, 0.8489], ["N", 0.876, 0.1944, 0.739], ["Sn", 0.6692, 0.4228, 0.5666], ["N", 0.1332, 0.6396, 0.9977], ["O", 0.7143, 0.6443, 0.7283], ["N", 0.6617, 0.9953, 0.7627], ["N", 0.1671, 0.0196, 0.7442], ["O", 0.2607, 0.2452, 0.9011], ["O", 0.4288, 0.7021, 0.6892], ["Nb", 0.9643, 0.1372, 0.8931], ["O", 0.8728, 0.0751, 0.6575], ["O", 0.515, 0.0548, 0.4635], ["O", 0.4401, 0.139, 0.6382], ["N", 0.838, 0.3272, 0.584], ["O", 0.3155, 0.4742, 0.863], ["O", 0.5777, 0.8279, 0.5104], ["O", 0.9795, 0.9629, 0.4602], ["O", 0.0556, 0.2047, 0.8482], ["O", 0.0718, 0.7358, 0.8763], ["O", 0.7892, 0.7569, 0.4638], ["O", 0.2664, 0.0384, 0.9577], ["Sn", 0.2929, 0.3566, 0.7287], ["O", 0.8015, 0.99, 0.5202], ["O", 0.4935, 0.426, 0.4561], ["Nb", 0.0649, 0.8717, 0.7475], ["O", 0.833, 0.6315, 0.8726], ["Sn", 0.1381, 0.6492, 0.932], ["N", 0.0535, 0.4989, 0.818], ["O", 0.966, 0.7942, 0.5232], ["O", 0.7889, 0.5784, 0.6528], ["O", 0.3735, 0.8633, 0.9963], ["N", 0.9097, 0.3681, 0.6733], ["Sn", 0.8992, 0.799, 0.8982], ["Nb", 0.4358, 0.9107, 0.503], ["Nb", 0.4914, 0.0728, 0.7481], ["O", 0.6785, 0.2254, 0.4501], ["O", 0.7201, 0.543, 0.9547], ["O", 0.9866, 0.5984, 0.6103], ["N", 0.1831, 0.0682, 0.6257], ["N", 0.1218, 0.9246, 0.8103], ["O", 0.0897, 0.2874, 0.5147], ["N", 0.2549, 0.5026, 0.9489], ["N", 0.3257, 0.2369, 0.4714], ["Sn", 0.6751, 0.5453, 0.896], ["O", 0.6146, 0.2366, 0.8092], ["O", 0.7669, 0.4361, 0.7774], ["Sn", 0.5027, 0.1773, 0.58], ["Sn", 0.873, 0.5124, 0.8231], ["Sn", 0.6619, 0.7079, 0.7844], ["O", 0.4627, 0.7133, 0.7761], ["O", 0.7663, 0.4107, 0.8627], ["O", 0.5247, 0.1271, 0.8875]]}, "definitions": "The barrier for holes is the channel's valence edge less the insulator's, and that for electrons is the insulator's conduction edge less the channel's. By our own rule, the glass's valence edge passes over one filled level for every 20 anions, which in oxides usually puts it 0.2 to 0.7 eV under the highest, and with nitrogen can put it further. Its conduction edge passes over up to as many empty levels that are spread over fewer than ten atoms.", "notes_on_the_results": {"why_null": "Most of this design's stacks have no gap, so charge can cross their interfaces and pin the line-up. The mean barriers are left null, as are those of each stack with no gap."}, "run_times": ["r²SCAN and HSE06 on the channel's crystal in our DFT code (8 atoms): 26 s on 16 vCPUs (Intel Xeon).", "melt, quench and vibrations of the glass with PET-MAD, 6 runs (108 atoms): 4,852 to 5,040 s each on 4 vCPUs (AMD EPYC).", "r²SCAN relaxation of the glass in our DFT code, 5 runs (108 atoms): 619 to 843 s each on 16 vCPUs (AMD EPYC, Intel Xeon).", "levels of the glass in our DFT code, once with HSE06 and twice with dielectric-dependent PBE0, 5 runs (108 atoms): 309 to 1,122 s each on 16 vCPUs (AMD EPYC, Intel Xeon).", "r²SCAN relaxation of the glass in our DFT code, with no result: 568 s on 16 vCPUs (AMD EPYC).", "melt and quench of the insulator on the channel with PET-MAD, 10 runs (224 atoms): 521 to 1,847 s each on 16 vCPUs (AMD EPYC, Intel Xeon).", "r²SCAN relaxation of the stack in our DFT code, 10 runs (224 atoms): 160 to 383 s each on 16 vCPUs (AMD EPYC, Intel Xeon)."]}